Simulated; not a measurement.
{"material": "Ge/Si₀.₃₄₃₇₅Ge₀.₆₅₆₂₅ on Si₀.₀₃₁₂₅Ge₀.₉₆₈₇₅(001)", "family": "junctions of silicon, germanium and tin", "design": {"substrate": "Si0.03125Ge0.96875", "face": "001", "first": "Ge", "second": "Si0.34375Ge0.65625"}, "junction": "Ge/Si₀.₃₄₃₇₅Ge₀.₆₅₆₂₅ on Si₀.₀₃₁₂₅Ge₀.₉₆₈₇₅(001)", "substrate": "Si0.03125Ge0.96875", "face": "001", "method": "VASP. Each layer is strained to the substrate's lattice and relaxed in r²SCAN+rVV10. Its band edges are HSE06's, plus the shift that spin–orbit coupling gives the valence edge in r²SCAN. A superlattice of the two, relaxed in r²SCAN, lines them up. An alloy's conduction edge is the centre of its lowest unfolded valley. Its valence edge comes from the centre of its cell's three top levels, split again by the standard three-band formula, with its parents' calculated splitting under this strain and the cell's own strength of spin–orbit coupling.", "check_against_measurements": {"summary": "Against 19 measured junctions on (001), the barrier for holes missed by 0.10 eV on average, which passed narrowly. Most were measured by only one laboratory each, 17 have pure silicon as one side, and only three differ in tin, by up to 10%. The four barriers for electrons all join silicon to alloys with at most 35% germanium, so those in germanium-rich or tin alloys are unchecked, as are junctions of germanium with its tin alloys, the (110) face and the gaps.", "properties": {"barrier for holes": {"bar": "met", "least_change_taken_as_resolved": "0.2 eV"}, "barrier for electrons": {"bar": "missed, with only four measured junctions against the six needed, though those were 0.05 eV off on average", "least_change_taken_as_resolved": "0.2 eV"}}}, "limits": "The atoms are at rest and the interfaces abrupt. Each layer is taken as coherent and uniform, whether or not it could be grown so. This method's gaps are mostly too small, by up to about 0.3 eV in cubic III–V compounds, 0.5 in cubic II–VI ones and 0.9 in ZnO, so it can close a narrow gap that is really open. Against the centre of the top levels in cells of 256 atoms, in r²SCAN without spin–orbit coupling, an alloy's valence edge was mostly within 0.04 eV, but up to 0.12 too low in alloys of very unlike anions, whose highest, partly localised level lay up to 0.18 above it. The small cell also mixes the valleys, so the conduction edge can lie 0.3 eV above the cell's lowest level, and is then uncertain by about 0.1.", "definition": "A barrier is the step in energy that a carrier meets in passing from the first layer into the second, as the mean of the superlattice's two interfaces. For electrons it is the second layer's conduction edge less the first's, and for holes the first layer's valence edge less the second's.", "barriers_eV": {"HSE06": {"electrons": -0.177, "holes": 0.157}, "HSE06 with spin–orbit coupling": {"electrons": -0.177, "holes": 0.216}}, "alignment_as_calculated": "of type II, with electrons in the second layer and holes in the first, whose edges lie 0.54 eV apart, though its smaller barrier is near enough to zero for the method's error to change the type", "first_layer": {"material": "Ge", "cell": "four atoms", "unstrained_a_by_Vegards_law_A": 5.65, "mean_strain_in_plane_percent": -0.12, "strain_along_growth_axis_percent": 0.12, "mean_tensile_stress_in_plane_GPa": -0.2, "mean_bond_lengths_A": {"Ge–Ge": 2.445}, "band_gap_eV": {"HSE06": 0.81, "HSE06 with spin–orbit coupling": 0.714}, "HSE06_valleys_above_conduction_edge_eV": {"L": [0.0, 0.0, -0.0, -0.0], "Γ": [0.09], "Δ": [0.22, 0.22, 0.25], "X": [0.42, 0.42, 0.44]}, "r2SCAN_splitting_of_top_two_valence_bands_eV": 0.013, "structure_before_relaxing": {"cell_A": [[3.99, 0.0, 0.0], [0.0, 3.99, 0.0], [0.0, 0.0, 5.657]], "symbols": ["Ge", "Ge", "Ge", "Ge"], "positions_A": [[0.0, 0.0, 0.707], [1.995, 0.0, 2.121], [1.995, 1.995, 3.535], [0.0, 1.995, 4.95]]}, "structure_after_relaxing": {"cell_A": [[3.99, 0.0, 0.0], [0.0, 3.99, 0.0], [0.0, 0.0, 5.657]], "symbols": ["Ge", "Ge", "Ge", "Ge"], "positions_A": [[0.0, 0.0, 0.707], [1.995, 0.0, 2.121], [1.995, 1.995, 3.535], [0.0, 1.995, 4.95]]}}, "second_layer": {"material": "Si0.34375Ge0.65625", "cell": "one special quasirandom structure of 32 atoms", "unstrained_a_by_Vegards_law_A": 5.575, "mean_strain_in_plane_percent": 1.22, "strain_along_growth_axis_percent": -1.13, "mean_tensile_stress_in_plane_GPa": 2.0, "mean_bond_lengths_A": {"Ge–Ge": 2.451, "Si–Ge": 2.414, "Si–Si": 2.374}, "band_gap_eV": {"HSE06": 0.79, "HSE06 with spin–orbit coupling": 0.753}, "HSE06_valleys_above_conduction_edge_eV": {"Δ": [0.25, 0.24, 0.0], "X": [0.36, 0.36, 0.14], "L": [0.29, 0.27, 0.27, 0.29], "Γ": [0.94]}, "splitting_of_top_two_valence_bands_from_its_parents_under_this_strain_eV": 0.126, "small_cells_own_highest_level_above_the_valence_edge_eV": 0.001, "structure_before_relaxing": {"cell_A": [[7.98, 0.0, 0.0], [0.0, 7.98, 0.0], [0.0, 0.0, 11.024]], "symbols": ["Ge", "Ge", "Ge", "Si", "Si", "Ge", "Ge", "Ge", "Ge", "Ge", "Si", "Ge", "Si", "Si", "Si", "Ge", "Ge", "Ge", "Ge", "Ge", "Si", "Si", "Ge", "Ge", "Ge", "Si", "Si", "Ge", "Ge", "Ge", "Si", "Ge"], "positions_A": [[0.0, 0.0, 0.689], [1.995, 0.0, 2.067], [1.995, 1.995, 3.445], [0.0, 1.995, 4.823], [0.0, 0.0, 6.201], [1.995, 0.0, 7.579], [1.995, 1.995, 8.957], [0.0, 1.995, 10.335], [0.0, 3.99, 0.689], [1.995, 3.99, 2.067], [1.995, 5.985, 3.445], [0.0, 5.985, 4.823], [0.0, 3.99, 6.201], [1.995, 3.99, 7.579], [1.995, 5.985, 8.957], [0.0, 5.985, 10.335], [3.99, 0.0, 0.689], [5.985, 0.0, 2.067], [5.985, 1.995, 3.445], [3.99, 1.995, 4.823], [3.99, 0.0, 6.201], [5.985, 0.0, 7.579], [5.985, 1.995, 8.957], [3.99, 1.995, 10.335], [3.99, 3.99, 0.689], [5.985, 3.99, 2.067], [5.985, 5.985, 3.445], [3.99, 5.985, 4.823], [3.99, 3.99, 6.201], [5.985, 3.99, 7.579], [5.985, 5.985, 8.957], [3.99, 5.985, 10.335]]}, "structure_after_relaxing": {"cell_A": [[7.98, 0.0, 0.0], [0.0, 7.98, 0.0], [0.0, 0.0, 11.024]], "symbols": ["Ge", "Ge", "Ge", "Si", "Si", "Ge", "Ge", "Ge", "Ge", "Ge", "Si", "Ge", "Si", "Si", "Si", "Ge", "Ge", "Ge", "Ge", "Ge", "Si", "Si", "Ge", "Ge", "Ge", "Si", "Si", "Ge", "Ge", "Ge", "Si", "Ge"], "positions_A": [[0.004, -0.017, 0.681], [1.987, -0.03, 2.096], [1.965, 1.986, 3.492], [-0.003, 1.997, 4.884], [-0.028, 0.009, 6.195], [1.991, -0.026, 7.546], [1.991, 2.023, 8.926], [-0.005, 1.997, 10.338], [-0.032, 4.01, 0.707], [1.992, 4.018, 2.102], [1.991, 5.992, 3.47], [-0.003, 5.981, 4.83], [0.025, 3.979, 6.201], [1.964, 4.017, 7.567], [1.986, 5.96, 8.916], [-0.005, 5.985, 10.275], [3.986, -0.014, 0.688], [5.994, -0.028, 2.095], [6.017, 2.023, 3.471], [3.995, 1.972, 4.864], [4.019, -0.016, 6.216], [5.99, -0.027, 7.544], [5.988, 1.965, 8.918], [3.994, 2.001, 10.332], [4.022, 4.005, 0.713], [5.989, 4.019, 2.102], [5.991, 5.96, 3.449], [3.995, 6.009, 4.806], [3.963, 4.006, 6.222], [6.016, 4.016, 7.566], [5.993, 6.013, 8.909], [3.994, 5.98, 10.27]]}}, "superlattice_before_relaxing": {"cell_A": [[7.98, 0.0, 0.0], [0.0, 7.98, 0.0], [0.0, 0.0, 33.506]], "symbols": ["Ge", "Ge", "Ge", "Ge", "Ge", "Ge", "Ge", "Ge", "Ge", "Ge", "Ge", "Ge", "Ge", "Ge", "Ge", "Ge", "Ge", "Ge", "Ge", "Ge", "Ge", "Ge", "Ge", "Ge", "Ge", "Ge", "Ge", "Ge", "Ge", "Ge", "Ge", "Ge", "Ge", "Ge", "Ge", "Ge", "Ge", "Ge", "Ge", "Ge", "Ge", "Ge", "Ge", "Ge", "Ge", "Ge", "Ge", "Ge", "Ge", "Ge", "Ge", "Si", "Si", "Ge", "Ge", "Ge", "Ge", "Ge", "Si", "Ge", "Si", "Si", "Si", "Ge", "Ge", "Ge", "Ge", "Ge", "Si", "Si", "Ge", "Ge", "Ge", "Si", "Si", "Ge", "Ge", "Ge", "Si", "Ge", "Ge", "Ge", "Ge", "Si", "Ge", "Ge", "Si", "Ge", "Ge", "Ge", "Ge", "Ge", "Ge", "Si", "Si", "Ge"], "positions_A": [[0.0, 0.0, 0.707], [1.995, 0.0, 2.121], [1.995, 1.995, 3.535], [0.0, 1.995, 4.95], [0.0, 0.0, 6.364], [1.995, 0.0, 7.778], [1.995, 1.995, 9.192], [0.0, 1.995, 10.606], [0.0, 0.0, 12.02], [1.995, 0.0, 13.434], [1.995, 1.995, 14.849], [0.0, 1.995, 16.263], [0.0, 3.99, 0.707], [1.995, 3.99, 2.121], [1.995, 5.985, 3.535], [0.0, 5.985, 4.95], [0.0, 3.99, 6.364], [1.995, 3.99, 7.778], [1.995, 5.985, 9.192], [0.0, 5.985, 10.606], [0.0, 3.99, 12.02], [1.995, 3.99, 13.434], [1.995, 5.985, 14.849], [0.0, 5.985, 16.263], [3.99, 0.0, 0.707], [5.985, 0.0, 2.121], [5.985, 1.995, 3.535], [3.99, 1.995, 4.95], [3.99, 0.0, 6.364], [5.985, 0.0, 7.778], [5.985, 1.995, 9.192], [3.99, 1.995, 10.606], [3.99, 0.0, 12.02], [5.985, 0.0, 13.434], [5.985, 1.995, 14.849], [3.99, 1.995, 16.263], [3.99, 3.99, 0.707], [5.985, 3.99, 2.121], [5.985, 5.985, 3.535], [3.99, 5.985, 4.95], [3.99, 3.99, 6.364], [5.985, 3.99, 7.778], [5.985, 5.985, 9.192], [3.99, 5.985, 10.606], [3.99, 3.99, 12.02], [5.985, 3.99, 13.434], [5.985, 5.985, 14.849], [3.99, 5.985, 16.263], [0.004, 7.963, 17.651], [1.987, 7.951, 19.065], [1.965, 1.986, 20.462], [7.977, 1.997, 21.854], [7.953, 0.009, 23.165], [1.991, 7.954, 24.516], [1.991, 2.023, 25.895], [7.975, 1.997, 27.307], [7.949, 4.01, 17.677], [1.992, 4.018, 19.072], [1.991, 5.992, 20.44], [7.977, 5.981, 21.799], [0.025, 3.979, 23.171], [1.964, 4.017, 24.537], [1.986, 5.96, 25.885], [7.976, 5.985, 27.245], [3.986, 7.967, 17.657], [5.994, 7.953, 19.065], [6.017, 2.023, 20.441], [3.995, 1.972, 21.834], [4.019, 7.964, 23.185], [5.99, 7.953, 24.514], [5.988, 1.965, 25.888], [3.994, 2.001, 27.302], [4.022, 4.005, 17.682], [5.989, 4.019, 19.072], [5.991, 5.96, 20.419], [3.995, 6.009, 21.776], [3.963, 4.006, 23.192], [6.016, 4.016, 24.536], [5.993, 6.013, 25.879], [3.994, 5.98, 27.24], [0.004, 7.963, 28.676], [1.987, 7.951, 30.09], [1.965, 1.986, 31.487], [7.977, 1.997, 32.879], [7.949, 4.01, 28.701], [1.992, 4.018, 30.097], [1.991, 5.992, 31.465], [7.977, 5.981, 32.824], [3.986, 7.967, 28.682], [5.994, 7.953, 30.089], [6.017, 2.023, 31.465], [3.995, 1.972, 32.858], [4.022, 4.005, 28.707], [5.989, 4.019, 30.097], [5.991, 5.96, 31.443], [3.995, 6.009, 32.8]]}, "superlattice_after_relaxing": {"cell_A": [[7.98, 0.0, 0.0], [0.0, 7.98, 0.0], [0.0, 0.0, 33.506]], "symbols": ["Ge", "Ge", "Ge", "Ge", "Ge", "Ge", "Ge", "Ge", "Ge", "Ge", "Ge", "Ge", "Ge", "Ge", "Ge", "Ge", "Ge", "Ge", "Ge", "Ge", "Ge", "Ge", "Ge", "Ge", "Ge", "Ge", "Ge", "Ge", "Ge", "Ge", "Ge", "Ge", "Ge", "Ge", "Ge", "Ge", "Ge", "Ge", "Ge", "Ge", "Ge", "Ge", "Ge", "Ge", "Ge", "Ge", "Ge", "Ge", "Ge", "Ge", "Ge", "Si", "Si", "Ge", "Ge", "Ge", "Ge", "Ge", "Si", "Ge", "Si", "Si", "Si", "Ge", "Ge", "Ge", "Ge", "Ge", "Si", "Si", "Ge", "Ge", "Ge", "Si", "Si", "Ge", "Ge", "Ge", "Si", "Ge", "Ge", "Ge", "Ge", "Si", "Ge", "Ge", "Si", "Ge", "Ge", "Ge", "Ge", "Ge", "Ge", "Si", "Si", "Ge"], "positions_A": [[-0.006, 0.017, 0.7], [1.989, -0.002, 2.124], [1.994, 1.993, 3.54], [0.001, 1.993, 4.956], [0.0, 0.0, 6.37], [1.996, -0.0, 7.781], [1.995, 1.995, 9.194], [0.001, 1.994, 10.608], [0.002, 0.001, 12.024], [1.997, 0.002, 13.443], [1.997, 2.003, 14.857], [-0.004, 2.004, 16.264], [-0.001, 3.971, 0.711], [1.992, 3.991, 2.132], [1.991, 5.986, 3.542], [0.001, 5.986, 4.959], [0.001, 3.989, 6.368], [1.996, 3.99, 7.781], [1.995, 5.985, 9.194], [0.001, 5.986, 10.609], [0.0, 3.989, 12.02], [1.997, 3.988, 13.431], [1.999, 5.978, 14.847], [-0.004, 5.978, 16.247], [3.996, -0.009, 0.724], [5.991, -0.002, 2.134], [5.986, 1.995, 3.543], [3.99, 1.994, 4.954], [3.99, -0.001, 6.367], [5.985, -0.0, 7.781], [5.985, 1.994, 9.195], [3.989, 1.994, 10.607], [3.989, 0.001, 12.022], [5.984, 0.002, 13.433], [5.984, 1.997, 14.847], [3.995, 2.002, 16.27], [3.99, 3.997, 0.73], [5.989, 3.991, 2.134], [5.99, 5.984, 3.545], [3.99, 5.986, 4.952], [3.99, 3.99, 6.366], [5.985, 3.99, 7.781], [5.985, 5.986, 9.195], [3.989, 5.986, 10.608], [3.99, 3.989, 12.018], [5.984, 3.988, 13.43], [5.982, 5.984, 14.838], [3.995, 5.98, 16.262], [-0.002, 7.973, 17.649], [1.984, 7.958, 19.067], [1.964, 1.985, 20.475], [7.977, 1.997, 21.863], [7.952, 0.009, 23.166], [1.991, 7.953, 24.513], [1.99, 2.024, 25.891], [7.975, 1.996, 27.303], [7.954, 4.0, 17.686], [1.991, 4.012, 19.087], [1.99, 5.994, 20.44], [7.978, 5.982, 21.799], [0.025, 3.981, 23.172], [1.964, 4.018, 24.535], [1.986, 5.96, 25.881], [7.976, 5.987, 27.238], [3.992, 7.978, 17.67], [5.997, 7.959, 19.075], [6.019, 2.024, 20.452], [3.996, 1.971, 21.84], [4.019, 7.963, 23.186], [5.99, 7.952, 24.512], [5.988, 1.964, 25.884], [3.994, 2.001, 27.296], [4.017, 3.994, 17.697], [5.991, 4.012, 19.078], [5.992, 5.96, 20.418], [3.995, 6.011, 21.774], [3.963, 4.008, 23.192], [6.016, 4.018, 24.534], [5.993, 6.014, 25.875], [3.994, 5.981, 27.231], [0.005, 7.962, 28.672], [1.99, 7.949, 30.088], [1.966, 1.996, 31.469], [7.975, 2.0, 32.842], [7.947, 4.012, 28.69], [1.991, 4.02, 30.077], [1.995, 5.982, 31.456], [7.976, 5.979, 32.801], [3.984, 7.965, 28.673], [5.99, 7.95, 30.077], [6.014, 2.022, 31.444], [3.996, 1.998, 32.84], [4.022, 4.008, 28.694], [5.988, 4.021, 30.084], [5.986, 5.961, 31.432], [3.995, 5.982, 32.799]]}, "run_times": ["r²SCAN+rVV10 relaxation of a strained layer in VASP, 2 runs (4 to 32 atoms): 78 to 2,742 s each on 16 vCPUs (AMD EPYC, Intel Xeon).", "r²SCAN and HSE06 levels of a strained layer in VASP, 2 runs (4 to 32 atoms): 375 to 2,734 s each on 16 vCPUs (AMD EPYC, Intel Xeon).", "r²SCAN levels of a strained layer, without and with spin–orbit coupling, in VASP, 2 runs (4 to 32 atoms): 73 to 1,045 s each on 16 vCPUs (AMD EPYC, Intel Xeon).", "r²SCAN relaxation of the superlattice in VASP (96 atoms): 1,172 s on 60 vCPUs (AMD EPYC)."]}